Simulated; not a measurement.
{"formula": "YbPdP", "space_group": "I4_1md", "property": "electric field gradients and quadrupole couplings", "method": {"name": "r²SCAN", "program": "dft", "known_error": "These runs use the DFT code's usual PAW data, as the ground state did."}, "notes": ["The gradients are for atoms at rest. Vzz is the tensor's principal value of largest size.", "Spin–orbit coupling is left out, which can move the gradients at and beside Yb. In our tests it moved some heavy elements' by next to nothing, and Bi's in Bi₂Se₃ by over half.", "The gradients are those of the magnetic state, whose order, uneven filling of the orbitals or slight distortion can give a site a gradient or an asymmetry that the structure's symmetry forbids. Where it makes a site's atoms differ, the largest is given.", "The remaining notes are on the crystal's structure and ground state.", "r²SCAN binds trivalent Yb too weakly, by about 0.6 eV for each Yb atom beyond its usual error, and divalent YbCl₂ by 0.4, in our tests against measurement.", "r²SCAN puts ytterbium's filled 4f states too high, which often closes a gap."], "caution": "Some of these results are doubtful; see the notes after them.", "values": {"sites": {"Yb": {"Vzz_1e21_V_per_m2": null}, "Pd": {"Vzz_1e21_V_per_m2": null}, "P": {"Vzz_1e21_V_per_m2": -1.65, "asymmetry": 0.22, "Vzz_axis": "at right angles to c"}}}, "structure": {"cell": {"a": 3.978, "c": 14.476}, "sites": [["Yb", "4a", 0, 0, 0], ["Pd", "4a", 0, 0, 0.4154], ["P", "4a", 0, 0, 0.5791]], "relaxed_in": "r²SCAN", "starting_structure": "a calculated one from the Open Quantum Materials Database"}, "ground_state": {"method": "r²SCAN", "program": "dft", "energy_above_hull_meV_per_atom": 20, "magnetic_order": "antiferromagnetic", "kind_of_order_is_decided_in_this_method": false}, "notes_on_the_results": {"notes": ["In 10²¹ V/m², Vzz comes out as +2.92 (asymmetry 0.82) at Yb. That isn't given as a value, since the f shell may be partly filled, and this calculation can't be relied on for which of its orbitals are filled.", "In 10²¹ V/m², Vzz comes out as +16.5 (asymmetry 0.11) at Pd. That isn't given as a value, since it's what is left of large parts that cancel, on which our codes have disagreed.", "By Löwdin's projections in the DFT code, P's p orbital along the axis of Vzz holds 1.33 electrons, and the two across it 1.24 each on average. These counts move charge from anions to cations, so they compare only between sites with like neighbours, and to about 0.03 electron. In our tests an imbalance of under 0.2 electron followed the gradient poorly.", "Where the asymmetry is near 1, Vzz's sign and axis say little.", "The remaining notes are on the crystal's structure and ground state.", "The crystal lies 20 meV per atom above another structure of this formula, one built by analogy with a form of GdPdP, in space group P6_3/mmc.", "The magnetic order is undecided, since the lowest states are too close to rank with confidence. Only some starts reach its moments, and DFT often gives such a metal moments that the real one lacks, so this one's may not be real.", "Spin–orbit coupling takes the ground state's largest spin moment from 0.28 to 0.14 μB.", "Its moment on Yb probably comes from its 4f states lying too high, since divalent Yb has none."]}, "run_times": {"this_property": ["r²SCAN single point with electric field gradients (24 atoms, 420 k-points, spin-polarised): 14 min on 16 vCPUs (Intel Xeon).", "r²SCAN single point with electric field gradients on a coarser k-mesh as a check (24 atoms, 245 k-points, spin-polarised): 7.0 min on 16 vCPUs (Intel Xeon).", "r²SCAN single point (24 atoms, 200 k-points, spin-polarised): 15 min on 32 vCPUs (Intel Xeon).", "Together these used 14 vCPU-hours."]}}